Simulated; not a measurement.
{"formula": "In3GaSn4", "space_group": "P4/mmm", "property": "relaxed structure and formation energy", "method": {"name": "r²SCAN", "program": "dft", "known_error": "On alloys and other crystals with few anions or none in our tests, it missed measured formation enthalpies by 0.05 eV per atom and volumes by 1.5% on average. Its competing phases and elements may have used any of our builds. Put on one zero, their energies agreed within 0.13 meV per atom in nine of ten, but about one magnetic run in fifty ended in another state."}, "notes": ["DFT took every step of the relaxation. No distortion of lower symmetry was looked for, except any that an order of spins or orbitals brings, so the crystal may be unstable against one.", "The values with spin–orbit coupling rest on a further run, with no atom moved. All the others leave it out.", "The hull is built from a list of measured and predicted phases of these elements, in the same method. Most of those were relaxed by a learned potential and then loosely by DFT, which in a few left the potential's cell as it was.", "The states at the Fermi level are averaged over about 0.1 eV.", "A label such as In1 counts that element's sites, in the structure's order.", "The formation energy is relative to tetragonal In, α-Ga and grey Sn.", "Our list of phases has no other structure of this formula, so none was compared.", "r²SCAN puts grey tin, the reference for Sn, about 0.1 eV per atom too far below white tin, the metal (against the real difference in Mehl et al., arXiv:2010.07168). So a metal's formation energy can be about 0.1 eV too high for each Sn atom, as our fit to measured intermetallics also finds, with a wide scatter. That changes its energy above the hull only where elemental Sn is a competing phase."], "caution": "Some of these results are doubtful; see the notes after them.", "structure": {"cell": {"a": 3.509, "c": 16.739}, "sites": [["In", "1a", 0, 0, 0], ["In", "2g", 0, 0, 0.2591], ["Ga", "1b", 0, 0, 0.5], ["Sn", "2h", 0.5, 0.5, 0.129], ["Sn", "2h", 0.5, 0.5, 0.393]], "relaxed_in": "r²SCAN", "before_relaxation": {"source": "a calculated one from the Alexandria database", "space_group": "Cmmm", "cell": {"a": 4.689, "b": 5.043, "c": 17.864}, "sites": [["In", "2a", 0, 0, 0], ["In", "4k", 0, 0, 0.2577], ["Ga", "2d", 0, 0, 0.5], ["Sn", "4l", 0, 0.5, 0.1292], ["Sn", "4l", 0, 0.5, 0.3893]]}}, "values": {"formation_energy_eV_per_atom": 0.138, "energy_above_hull_meV_per_atom": 138, "cohesive_energy_eV_per_atom": 2.75, "band_gap_eV": 0.0, "states_at_fermi_level_per_eV_per_atom": 0.46, "unenhanced_sommerfeld_coefficient_mJ_per_K2_per_mol_of_atoms": 1.09, "density_g_per_cm3": 7.16, "volume_Å3_per_atom": 25.77, "magnetic_order": "none", "formation_energy_with_spin_orbit_eV_per_atom": 0.141, "band_gap_with_spin_orbit_eV": 0.0, "states_at_fermi_level_with_spin_orbit_per_eV_per_atom": 0.46, "dimensions_of_bonding": 3, "is_polar": false, "nearest_neighbours_Å": {"Ga–Sn": 3.06, "In–Sn": 3.29}, "neighbours": {"In1": "8 Sn at 3.29 Å and 4 In at 3.51 Å [cuboctahedron]", "In2": "8 Sn (4 at 3.30 and 4 at 3.34 Å) and 4 In at 3.51 Å", "Ga": "8 Sn at 3.06 Å", "Sn1": "8 In (4 at 3.29 and 4 at 3.30 Å) and 4 Sn at 3.51 Å [cuboctahedron]", "Sn2": "4 Ga at 3.06 Å, 4 In at 3.34 Å and 5 Sn (4 at 3.51 and 1 at 3.58 Å)"}, "shortest_distances_of_other_pairs_Å": {"Ga–Ga": 3.51}, "lowest_mixture_of_other_formulas": [{"formula": "Sn", "share_of_atoms": 0.5}, {"formula": "In", "share_of_atoms": 0.375}, {"formula": "Ga", "share_of_atoms": 0.125}], "energy_above_that_mixture_meV_per_atom": 138}, "notes_on_the_results": {"notes": ["The crystal's relaxation began in space group Cmmm with 8 atoms in the primitive cell, and ended within 0.03 Å of the higher symmetry of space group P4/mmm.", "Started from a learned potential's guess instead, DFT relaxes the crystal into another form, which isn't clearly lower.", "No moments survive from a start with parallel spins."]}, "run_times": {"relaxation_and_ground_state": ["The learned potential PET-MAD, first guess at the structure, which DFT may not use (8 atoms): 13 s on 4 vCPUs (AMD EPYC).", "r²SCAN single point, 6 runs (8 atoms): from 9 s (196 k-points, light settings) to 18 s (162 k-points, spin-polarised, light settings) on 4 vCPUs (AMD EPYC), summing to 74 s.", "r²SCAN relaxation, 7 runs (8 atoms): from 6 s (392 k-points, 2 steps) to 35 s (196 k-points, 18 steps) on 16 vCPUs (AMD EPYC), summing to 2.2 min.", "r²SCAN relaxation, 4 runs (8 atoms): from 19 s (72 k-points, 8 steps) to 44 s (200 k-points, 14 steps) on 4 vCPUs (AMD EPYC), summing to 2.0 min.", "r²SCAN single point with band energies (8 atoms, 256 k-points, bands at 130 k-points): 9 s on 16 vCPUs (AMD EPYC).", "r²SCAN single point with density of states (8 atoms, 98 k-points, 784-point k-mesh for the density of states): 15 s on 4 vCPUs (AMD EPYC).", "r²SCAN+SOC single point with density of states (8 atoms, 98 k-points, 784-point k-mesh for the density of states): 14 s on 16 vCPUs (AMD EPYC).", "Together these used 57 vCPU-minutes."]}}